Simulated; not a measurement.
{"formula": "GdFeO3", "space_group": "Pnma", "property": "how the gap and the moments change with volume and pressure", "method": {"name": "a calculation under pressure, starting from the crystal as relaxed in RPBE", "program": "our DFT code", "run_in": "RPBE", "as_run": ["Our DFT code calculated the response to pressure, in RPBE."], "in_general": "The crystal is held at 2% less and more volume, or 1% if its gap is narrow, with its shape and atoms relaxed, in the ground state's own method and magnetic order. The gap is that method's own, and not a hybrid's. No slope counts where the two sides differ widely, as when another band edge or spin state takes over. Our DFT code or VASP gives each cell's forces, stress, moments and levels. Our DFT code relaxes the atoms, and our own scripts do so for VASP, whose stress they correct for its cutoff. They also choose the cells and take differences."}, "notes": ["Our DFT code calculated the response to pressure, in RPBE.", "These calculations were built for searches that have targets. A number that is said to meet or count for no target, or not to be judged, is one that we don't rely on."], "caution": "Some of these results are doubtful; see the notes after them.", "values": {"gap's_slope_with_the_logarithm_of_the_volume_in_eV": null, "gap's_slope_with_pressure_in_meV_per_GPa": null, "least_direct_gap's_slope_with_the_logarithm_of_the_volume_in_eV": null, "growth_of_the_moments_for_1%_more_volume_in_%": 0.11, "bulk_modulus_under_hydrostatic_pressure_in_GPa": 151}, "structure": {"cell": {"a": 5.721, "b": 7.792, "c": 5.406}, "sites": [["Gd", "4c", 0.0673, 0.25, 0.4817], ["Fe", "4a", 0, 0, 0], ["O", "4c", 0.4629, 0.25, 0.6076], ["O", "8d", 0.1963, 0.5558, 0.6973]], "relaxed_in": "RPBE", "starting_structure": "a measured one from the Crystallography Open Database"}, "notes_on_the_results": {"notes": ["Under pressure: with 2% less and more volume (steps of 0.02 in ln V), and the shape and atoms relaxed, in the same magnetic order, the pressure changes by +3.15 and −2.88 GPa, which is a bulk modulus of 151 GPa. Each 1% of volume changes a by 0.28%, b by 0.40% and c by 0.31%.", "The RPBE gap changes by −31 meV when squeezed and by +23 meV when stretched. Those make no single slope. The squeezed side alone gives a dE/d ln V of 1.54 eV and the stretched side 1.14, and neither counts for a target.", "The least direct gap changes by −31 meV when squeezed and by +23 meV when stretched. Those make no single slope. The squeezed side alone gives a dE/d ln V of 1.54 eV and the stretched side 1.14, and neither counts for a target.", "The integral of the spin density's size, which is 2.21 μB per atom, changes by −0.22% when squeezed and by +0.21% when stretched, so d ln m/d ln V is 0.11."]}, "run_times": {"this_calculation": ["Our DFT code, RPBE relaxation in a fixed cell, 8 runs (20 atoms, 180 k-points, spin-polarised): from 74 s (2 steps) to 2.6 min (5 steps) on 16 vCPUs (AMD EPYC), summing to 16 min.", "Our DFT code, RPBE single point with band energies, 3 runs (20 atoms, 180 k-points, spin-polarised): from 47 s (bands at 58 k-points) to 1.7 min (bands at 80 k-points) on 16 vCPUs, summing to 3.7 min.", "Together these used 5.1 vCPU-hours."]}}